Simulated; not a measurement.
{"formula": "ScN", "space_group": "Fm-3m", "property": "infrared spectrum", "method": {"name": "r²SCAN, from the harmonic vibrations at Γ and the Born charges", "program": "dft", "known_error": "In our tests of r²SCAN on 200 measured infrared and Raman lines of 41 crystals, half of the frequencies were within 1.6% and nine in ten within 7%, soft ones worst, but no intensity was compared with a measurement."}, "notes": ["By symmetry, the optical modes are T1u, seen in infrared spectra alone.", "The lines are at their harmonic, transverse frequencies. Stability away from Γ wasn't calculated. Intensities are areas, averaged over directions and for a mole of the formula as it's written. A relative one has the largest as 100. Only the main shares of the kinetic energy are given."], "caution": "The crystal's structure or ground state is in some doubt; see the notes after the results.", "structure": {"cell": {"a": 4.498}, "sites": [["Sc", "4a", 0, 0, 0], ["N", "4b", 0.5, 0.5, 0.5]], "relaxed_in": "r²SCAN", "starting_structure": "a measured one from the Crystallography Open Database"}, "values": {"infrared_active_lines": 1, "strongest_line_cm-1": 297, "its_intensity_km_per_mol": 4723, "total_intensity_km_per_mol": 4723, "highest_polar_longitudinal_frequency_cm-1": 655, "lines": [{"frequency_cm-1": 297, "symmetry": "T1u", "relative_intensity": 100, "raman_active": false, "kinetic_energy": "N 76%, Sc 24%"}]}, "measured": ["Measured on ScN (Fm-3m): zone-centre LO phonon 677 cm⁻¹ (film)."], "ground_state": {"method": "r²SCAN", "program": "dft", "energy_above_hull_meV_per_atom": 0, "magnetic_order": "none"}, "notes_on_the_results": {"notes": ["The Born charges, as means over directions and each element's atoms, are 4.15 for Sc and −4.15 for N. A flat surface's strongest phonon polariton, at which the permittivity is −1, lies at 632 cm⁻¹.", "The remaining notes are on the crystal's structure and ground state.", "In r²SCAN, a gap as narrow as this crystal's is often half the real one, or less."]}, "run_times": {"this_property": ["r²SCAN DFPT Γ-point phonons, permittivity and Born charges with their ground state (2 atoms, 10×10×10 k-mesh, 10×10×10 k-mesh for the field's response in a reduced basis): 31 s on 4 vCPUs (Intel Xeon)."]}}